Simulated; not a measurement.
{"step": "Ti(CH3)Cl3* + H* → TiCl3* + CH4*", "covered_by": "H*, 24 in the cell, or 17.6 a nm²", "face": "C54-TiSi₂(111)", "about": "Part of a network of reactions for the thermal atomic layer deposition of TiSi2 on itself. The slab was cut from the crystal at rev-vdW-DF2's lattice (a = 4.805, b = 8.267, c = 8.541 Å), and is 6.9 Å thick, with its lowest 42% of atoms held and Si outermost. In rev-vdW-DF2 it had the lowest surface energy of 26 endings of 9 low-index faces that aren't polar, each in its smallest cell, at chemical potentials midway between those of the film's equilibria with its two neighbouring solids. In rev-vdW-DF2's tests of this slab with Cl, CO and an adatom, a finer k-mesh than the energies' moved an energy of adsorption by up to 0.01 eV (1.1%), a wider cell (where the site was the same) by 0.006 eV (0.5%), and more held layers by 0.04 eV (3.5%), where the percentages are of those energies' mean size. The film is taken to be this form of the crystal, though it may grow in another, or be amorphous.", "method": "Plane-wave PAW DFT in our DFT code. rev-vdW-DF2 made the structures and vibrations, from starts that learned potentials proposed, and r²SCAN+rVV10, optB88-vdW and RPBE are single points on those structures. optB88-vdW is close kin to rev-vdW-DF2, so their agreement shows little. RPBE has no dispersion, so it binds large fragments too weakly, to the slab and to each other. A star marks what is adsorbed. Energies are electronic, with no zero-point energy unless they say so. PET-MAD ran with D3 dispersion. The slab is Ti24Si48, with its lowest 30 atoms held, in a cell of 1.36 nm² by 27.5 Å, with a dipole correction. Its k-mesh is 2×2 shifted for structures and 3×3 for energies, which are extrapolated from a Gaussian smearing of 0.2 eV. Each energy had a search for lower electronic states. rev-vdW-DF2's also tested for a magnet, and the other methods have spin only where it found one. In a bond or a structure the slab's atoms are marked (s) and the layer's (l), and z is from the slab's highest atom under the layer alone. Atoms count as bonded within 1.22 times the sum of their covalent radii plus 0.1 Å, and hollows of different stacking aren't told apart. Wavenumbers are with the slab held still, so by the reduced mass the stretch of a bond to one of its atoms is too low, by up to about half where that atom is much the lighter. The layer is held still too, so the stretch of a heavy atom's bond to one of its light atoms can be several times too low. The layer's copies are spectators, and whatever the equation names is added to them. Every structure has that same count, which stay whole on the slab but are arranged anew, and its energy is taken against the layer alone, as its own search arranged it, which needn't be the lowest way. What is added can squeeze the spectators into the rest of a small cell, which can cost more than on a wide face at this coverage. Only a metal atom that is added, bare or in a complex, may bond to spectators, and not if one of its ligands is their like. Any other bond to one counts as another species, and so as another step. Whether such a layer would form, or last at a process's temperature, isn't tested here. Each reactant and product is at its lowest found, in a cell of its own with the whole layer. But Ti(CH3)Cl3* was sought by landing the free molecule, so a lower form may lie behind a barrier. A path may pass through such a form, and the values still count from the given one.", "the_layer_alone_in_rev-vdW-DF2": {"copies_by_their_bonds": {"H to 1 Si and 1 Ti": 13, "H to 1 Si": 8, "H to 2 Ti": 2, "H to 1 Si and 2 Ti": 1}, "it_rebuilds_the_face": "It moves atoms of the slab by up to about 1.5 Å."}, "search": "The learned potential PET-MAD began 18 scans and 40 guesses with the bonds half made, tried tops in 64 further arrangements of the spectators, and refined the lowest. A further search put DFT's top on the clean face among the spectators. Another search began from a low pose of Ti(CH3)Cl3* that DFT had relaxed. DFT tried only the lowest few paths, and a lower one may exist. Moves between sites, of the spectators too, are taken to be faster than the step.", "known_errors": ["Against 15 barriers of small molecules on Ru, Rh, Ir and NiAl, derived from measurements (three are those of functionals that match molecular beams, one of them RPBE), the mean absolute error was 0.41 eV (46% of the mean size) in rev-vdW-DF2, 0.50 (55%) in r²SCAN+rVV10, 0.35 (39%) in optB88-vdW and 0.16 (18%) in RPBE. On average rev-vdW-DF2 put the 7 from the gas 0.56 eV (77%) too low, the 5 splittings on the surface 0.29 eV (31%) too low and the 3 recombinations 0.28 eV (22%) too high. In rev-vdW-DF2, 29 differences between them of over 0.2 eV (0.87 on average) were 58% off, and 86% had the right sign. So rev-vdW-DF2 missed our pass mark (0.2 eV and 25%, with differences under 50% off and 85% right in sign). RPBE met it. Trends between faces are barely tested. No measured case had a halogen, a precursor or a large ligand, or was on Mo or a silicide.", "In all 26 whole reactions that were checked against tabulated enthalpies (of metal halides, carbonyls and RuO₄), all four methods put the way from the gaseous precursor to the film too far uphill, by a mean 1.6 to 1.9 eV a molecule (47% to 57% of the mean size). Their spread doesn't show this error, and how it's shared among the steps is unknown.", "That check is of clean faces. Among spectators only two values were checked, water's binding among O on Ru and CO's barrier to burning among O on Rh (with 0.44 of a layer, against the measured 0.5), and the mean absolute error was 0.18 eV (20% of the mean size) in rev-vdW-DF2, 0.33 (37%) in r²SCAN+rVV10, 0.18 (21%) in optB88-vdW and 0.27 (30%) in RPBE. These are too few for a pass.", "A lower arrangement may exist. A fragment that is no step's reactant has seldom had such a start.", "Of 161 random states and tops on covered faces, a search twice as long from another seed found one lower by over 0.1 eV for 29 (18%), by 1.12 eV at most, and only a higher one for 25. It found one for 1 of the 2 that had none.", "In 14 random cases with no spin in the narrower cells, VASP's r²SCAN+rVV10 gave the saddles' heights over their two ends within 0.008 eV of this program's on average (1.0% of their mean size), and 0.04 eV at worst."], "outcome": "The top is a saddle that was converged on DFT's forces, with a negative curvature along its mode. DFT relaxations from its two sides gave the structures before and after it. Those could stop at 0.05 eV/Å, so either may be a shelf and no true minimum.", "top_above_the_reactants_eV": {"covered": {"rev-vdW-DF2": 1.33, "r²SCAN+rVV10": 1.41, "optB88-vdW": 1.43, "RPBE": 0.87, "range": "0.56 eV, 44% of their mean size (0.10 eV without RPBE)"}, "clean": {"rev-vdW-DF2": 0.86, "r²SCAN+rVV10": 0.85, "optB88-vdW": 0.9, "RPBE": 1.05}}, "rise_of_the_top_from_the_clean_face_eV": {"rev-vdW-DF2": 0.87, "r²SCAN+rVV10": 0.86, "optB88-vdW": 1.09, "RPBE": 1.07, "range": "0.23 eV, 24% of their mean size (0.23 eV without RPBE)", "signs": "agree"}, "rates": {"about": "By transition-state theory, at kT/h over the highest in free energy of the top and the two sides, with no tunnelling, diffusion or count of equivalent paths. Where two fragments meet, a constant is per site, and is to be multiplied by both coverages. The adsorbate's atoms vibrate harmonically on a rigid slab, with imaginary modes and those under 50 cm⁻¹ raised to that, which understates the entropy of what is loosely bound. They leave out the layer's own vibrations and the entropy of its arrangements. The products apart have no energy here, so no rise to them is counted.", "°C": [200, 300, 400], "forward": {"rev-vdW-DF2_zero_point_change_to_the_top_eV": -0.06, "rev-vdW-DF2_prefactor_over_the_top_at_300_°C_per_s": "5.0e+13", "log10_rate_constant_per_s": {"rev-vdW-DF2": [0.1, 2.6, 4.3], "r²SCAN+rVV10": [-0.8, 1.8, 3.7], "optB88-vdW": [-0.9, 1.7, 3.6], "RPBE": [5.0, 6.6, 7.7], "range": [5.9, 4.9, 4.1], "range_without_RPBE": [1.0, 0.9, 0.7]}}}, "in_rev-vdW-DF2": {"apart": {"Ti(CH3)Cl3*": "Ti to 2 Si and 3 Ti; C to 1 Si; Cl to 1 Ti (×2); Ti to a spectator's H", "H*": "H to 1 Si and 1 Ti"}, "along_the_path": {"before": {"eV_against_the_top_on_the_structures_mesh": -0.28, "parting_Ti1–C2_Å": 2.15, "forming_C2–H9_Å": 2.31, "bonded": "Ti to 3 Si and 1 Ti; Cl to 1 Si (×2); H to 1 Si"}, "top": {"eV_against_the_top_on_the_structures_mesh": 0.0, "parting_Ti1–C2_Å": 2.27, "forming_C2–H9_Å": 1.57, "bonded": "Ti to 3 Si and 1 Ti; Cl to 1 Si (×2); H to 1 Si"}, "after": {"eV_against_the_top_on_the_structures_mesh": -1.15, "parting_Ti1–C2_Å": 5.03, "forming_C2–H9_Å": 1.1, "bonded": "Ti to 3 Si and 1 Ti; Cl to 1 Si"}}, "at_the_top": {"bonds_to_the_slab_Å": {"Ti1–Si(s)": [2.77, 2.79, 2.94], "Ti1–Ti(s)": [3.02], "Cl6–Si(s)": [2.23], "Cl7–Si(s)": [2.33], "H9–Si(s)": [1.83]}, "own_bonds_Å": {"Ti1–C2": 2.27, "C2–H3": 1.11, "C2–H4": 1.1, "C2–H5": 1.1, "Ti1–Cl6": 2.49, "Ti1–Cl7": 2.42, "Ti1–Cl8": 2.25, "Ti1–H9": 1.86}, "bader_charge_e": -0.75, "bader_charges_e": {"Ti1": 1.58, "C2": -0.3, "H3": 0.01, "H4": 0.03, "H5": 0.02, "Cl6": -0.68, "Cl7": -0.63, "Cl8": -0.58, "H9": -0.2}, "work_function_eV": {"the_layer_alone": 4.68, "with_it": 4.73}, "wavenumbers_cm-1": "988i 52 63 83 91 130 147 165 173 202 224 244 267 300 312 384 410 626 751 972 1164 1388 1404 1519 2888 3009 3061", "to_the_nearest_spectators_Å": ["H9–H(l) 2.06", "H4–H(l) 2.64", "Cl7–H(l) 2.64"], "structure_Å": "Ti1 0.00 0.00 1.49; C2 1.79 -1.04 2.42; H3 1.29 -0.79 3.38; H4 2.76 -0.53 2.40; H5 1.92 -2.13 2.37; Cl6 -0.79 -2.35 1.69; Cl7 1.38 1.92 2.03; Cl8 -1.74 0.73 2.72; H9 1.50 -0.92 0.88; Ti(s) -0.86 0.69 -1.32; Si(s) 1.18 -0.72 -0.91; Si(s) -1.63 -1.52 -0.19; Si(s) 0.83 2.24 -0.22; H(l) 2.99 -2.18 0.23; H(l) 4.16 -0.16 0.20; H(l) 2.31 1.54 -0.42"}}, "doubts": ["Some of these results are doubtful; see the notes after them."], "notes_on_the_results": {"doubts": ["Ti(CH3)Cl3*, with the layer, moves an atom of the slab by about 2.05 Å, so it doesn't simply lie on the face as that was cut.", "On PET-MAD 21 of 112 starts of Ti(CH3)Cl3* broke up, so it may split where it reaches the slab, as most of those starts put it in a ready hole in the layer. Its state is only the lowest that stayed whole.", "In rev-vdW-DF2 1 of 5 starts of Ti(CH3)Cl3* on the clean face didn't stay as they were. The lowest of those became TiCl3* + CH3*, 0.35 eV below the given state, which may be short-lived.", "H*, with the layer, moves an atom of the slab by about 1.49 Å, so it doesn't simply lie on the face as that was cut.", "The top, with the layer, moves an atom of the slab by about 1.85 Å, so it doesn't simply lie on the face as that was cut."]}, "run_times": ["a search for a fragment's layers with the learned potential PET-MAD (104 atoms): 2,263 s on 16 vCPUs (AMD EPYC).", "anneals by molecular dynamics, and relaxations with a learned potential, and not DFT (96 atoms): 98 s on one shared H100.", "relaxations with a learned potential, and not DFT (96 atoms): 1 s on one shared H100.", "rev-vdW-DF2 relaxation of a slab in our DFT code, 5 runs (96 atoms): 48 to 116 s each on 16 vCPUs (AMD EPYC).", "rev-vdW-DF2 single point on a slab in our DFT code, with a search for lower electronic states, 4 runs (96 to 105 atoms): 50 to 693 s each on 16 vCPUs (AMD EPYC, Intel Xeon).", "a search for a fragment's poses with the learned potential PET-MAD (80 atoms): 758 s on 16 vCPUs (AMD EPYC).", "a search for a step's saddles with the learned potential PET-MAD, 4 runs (81 to 105 atoms): 829 to 2,872 s each on 16 vCPUs (AMD EPYC, Intel Xeon).", "a search for a fragment's poses among spectators with the learned potential PET-MAD (104 atoms): 2,339 s on 16 vCPUs (Intel Xeon).", "rev-vdW-DF2 search for a saddle and its ends in our DFT code, with the learned potential PET-MAD choosing the steps, 4 runs (105 atoms): 583 to 2,253 s each on 16 vCPUs (AMD EPYC, Intel Xeon).", "r²SCAN+rVV10 single point on a slab in our DFT code, with a search for lower electronic states, 2 runs (96 to 105 atoms): 161 to 321 s each on 16 vCPUs (AMD EPYC, Intel Xeon).", "optB88-vdW single point on a slab in our DFT code, with a search for lower electronic states, 2 runs (96 to 105 atoms): 37 to 121 s each on 16 vCPUs (AMD EPYC, Intel Xeon).", "RPBE single point on a slab in our DFT code, with a search for lower electronic states, 2 runs (96 to 105 atoms): 78 to 100 s each on 16 vCPUs (Intel Xeon).", "rev-vdW-DF2 force constants of an adsorbate by finite differences in our DFT code, 2 runs (105 atoms): 548 to 649 s each on 16 vCPUs (Intel Xeon)."]}